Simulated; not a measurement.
{"formula": "Tl3Ac2PuSe6", "space_group": "C2/m", "property": "band gap", "method": {"name": "HSE06, without phonons or spin–orbit coupling", "program": "dft", "known_error": "We have no test on such magnets, and in our tests on four magnetic dioxides of actinides HSE06 missed the measured gap by 0.3 eV on average."}, "notes": ["The least direct gap is taken within one spin.", "Spin–orbit coupling, which is left out, may narrow this gap.", "In our tests on 202 insulators with thallium, it took 0.15 eV off the gap in the median, and up to 1.0.", "HSE06's band edges were sought on its k-mesh, at points where the ground state's bands lie at or near their edges, and where its own levels pointed to a narrower gap. So a place that symmetry doesn't fix is usually taken from those bands, and is only rough.", "HSE06 with spin–orbit coupling isn't set up here for magnets.", "Coordinates of k are in the reciprocal axes of the conventional cell.", "The remaining notes are on the crystal's structure and ground state.", "A partly filled 5f shell has several states in r²SCAN, and a calculation can end in one that is up to 0.1 eV per atom above the lowest, with another gap and another ranking of the magnetic orders.", "r²SCAN puts the filled 5f levels of plutonium too high and the empty ones too low, so the real gap may be much wider than r²SCAN's.", "r²SCAN+rVV10 can choose the wrong magnetic order, or give one to a crystal that really has none."], "caution": "The crystal's structure or ground state is in some doubt; see the notes after the results.", "values": {"band_gap_eV": 2.2, "gap_type": "between opposite spins", "valence_top_at": "zone-boundary point k = (0, 0, 0.5)", "conduction_bottom_at": "near k = (0.01, 0.84, −0.5)", "least_direct_gap_eV": 2.38, "least_direct_gap_at": "zone-boundary point k = (0, 0, 0.5)", "band_gap_with_spin_orbit_eV": null}, "structure": {"cell": {"a": 7.694, "b": 13.37, "c": 8.009, "beta": 108.77}, "sites": [["Tl", "2a", 0, 0, 0], ["Tl", "4g", 0, 0.3327, 0], ["Ac", "4h", 0, 0.1665, 0.5], ["Pu", "2d", 0, 0.5, 0.5], ["Se", "4i", 0.2549, 0, 0.72], ["Se", "8j", 0.2309, 0.3406, 0.7157]], "relaxed_in": "r²SCAN+rVV10", "starting_structure": "a calculated one from the Alexandria database"}, "ground_state": {"method": "r²SCAN+rVV10", "program": "dft", "energy_above_hull_meV_per_atom": 26, "band_gap_eV": 0.97, "magnetic_order": "ferromagnetic", "kind_of_order_is_decided_in_this_method": false}, "notes_on_the_results": {"notes": ["The valence top is in the minority spin, and the conduction bottom in the other.", "The remaining notes are on the crystal's structure and ground state.", "The ground state's moments on plutonium are the spins alone, without the orbital moments that spin–orbit coupling brings. The real moments on plutonium, and their order, may be quite different, or they may vanish.", "The magnetic order is undecided, since the states that were compared may fill their orbitals differently."]}, "run_times": {"this_property": ["HSE06 single point with band energies, 2 runs (12 atoms, 12 k-points, bands at 6 k-points, spin-polarised): 5.0 to 7.0 min each on 32 vCPUs (Intel Xeon).", "PBEsol+U single point, 2 runs (12 atoms, 8 k-points, spin-polarised): 22 to 30 s each on 4 vCPUs (Intel Xeon).", "PBEsol+U search for the lowest filling of the orbitals (12 atoms, 8 k-points, spin-polarised, light settings): 2.1 min on 4 vCPUs (Intel Xeon).", "Together these used 6.6 vCPU-hours."]}}